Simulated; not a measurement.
{"property": "how strain changes a point defect's energies", "host": "L1₂ Al3Sc", "formula": "Al3Sc", "defect": "S on a site of Sc", "symbol": "S_Sc", "method": "Plane-wave PAW DFT, in a supercell of 108 sites with 6×6×6 k-points, Methfessel–Paxton smearing of 0.2 eV and the defect's own symmetry, at 0 K and without vibrations, dispersion or spin–orbit coupling. It started on that site and was rattled and relaxed, and no other site was searched. PBEsol relaxed the atoms to 0.005 eV/Å without strain, and to 0.01 at each strain of the series. r²SCAN and RPBE each moved the atoms again, without strain. Each method has its own lattice and elastic constants, and its cutoff's middle is 390 eV in PBEsol, 450 eV in r²SCAN and 390 eV in RPBE. Each relaxed cell was searched for lower electronic states of that symmetry. A strained one starts from the unstrained structure and magnetic order, so another form may come lower under strain. Dipoles come from the stress less the perfect supercell's, averaged over the defect's own symmetry.", "known_error": "On about 4×4×4 k-points the main method (PBEsol, or RPBE in Fe, Co and Ni) missed 63 measured volumes of solutes and vacancies in elemental metals by just over 25% of their mean size on average, with every clear sign right, which narrowly fails a mark that was set beforehand. It was worst in iron and for both vacancies that were checked, whose contractions came out about twice the measured ones. No compound was checked. The series' departures from straight lines depend on the k-mesh, and are unsure.", "definitions": "Strain and stress are positive in tension. The conventional cell's a lies along x and its b in the plane of x and y, and tensors are listed as xx, yy, zz, yz, xz and xy. The elastic dipole is minus the formation energy's slope in the strain, with the atoms' chemical potentials fixed. The relaxation volume is that energy's slope in the pressure, where 1 Å³ is 6.24 meV/GPa. It's the crystal's change of volume at a fixed number of sites. An atom's listed neighbours are only its nearest, and may leave out bonds that are over about a tenth longer. Under biaxial strain the crystal is a film on the named plane with a free face, and under uniaxial stress a bar along the named direction with free sides, both by linear elasticity. Slopes are for the printed orientation under each equivalent plane or direction. The series takes at each sign the one that lowers the energy most, as if the defect could turn.", "notes": [], "host_crystal": {"space_group": "Pm-3m", "a_b_c_Å": {"PBEsol": [4.071, 4.071, 4.071], "r²SCAN": [4.086, 4.086, 4.086], "RPBE": [4.138, 4.138, 4.138]}, "volume_per_atom_Å3": {"PBEsol": 16.87, "r²SCAN": 17.06, "RPBE": 17.71}, "bulk_modulus_GPa": {"PBEsol": 92, "r²SCAN": 94, "RPBE": 83}, "elastic_constants_in_PBEsol_GPa": {"C11": 192, "C12": 42, "C44": 78}}, "structure_in_PBEsol": {"point_group_within_0.04_Å": "4mm", "in_words": "One S has 4 Al at 2.36 Å and 1 Sc at 2.85 Å, and lies 1.19 Å from a site of Sc, which in the perfect crystal has 12 neighbours at a mean 2.88 Å.", "nearest_atoms_Å": ["S 0.00 0.00 0.00", "Al 0.00 0.84 2.21", "Al 2.21 0.84 0.00", "Al 0.00 0.84 -2.21", "Al -2.21 0.84 0.00", "Sc 0.00 2.85 0.00"]}, "Bader_charges_and_volumes_in_PBEsol": "S -1.99 e and 24.1 Å³; the perfect host's Al -0.36 e and 18.4 Å³; the perfect host's Sc +1.09 e and 12.2 Å³", "elastic_dipole_eV": {"PBEsol": [5.7, -1.0, 5.7, 0.0, 0.0, 0.0], "r²SCAN": [6.0, -0.5, 6.0, 0.0, 0.0, 0.0], "RPBE": [5.7, -0.5, 5.7, 0.0, 0.0, 0.0]}, "relaxation_volume_Å3": {"PBEsol": 6.1, "r²SCAN": 6.6, "RPBE": 7.0}, "slopes_of_the_formation_energy": {"meV_per_%_of_biaxial_strain": {"(0 0 1), (1 0 0)": {"PBEsol": -22, "r²SCAN": -31, "RPBE": -28}, "(0 1 0)": {"PBEsol": -119, "r²SCAN": -123, "RPBE": -116}}, "meV_per_%_of_strain_under_uniaxial_stress": {"[1 0 0], [0 0 1]": {"PBEsol": -49, "r²SCAN": -51, "RPBE": -48}, "[0 1 0]": {"PBEsol": 31, "r²SCAN": 25, "RPBE": 25}}}, "agreement_of_the_methods": "Each of the defect's volumes and slopes has 3 methods. Of the 5 that aren't close to zero, they agree on every sign, and their range is a median 14% of the largest size.", "series_in_PBEsol": {"hydrostatic_pressure": {"volume_change_%": [-1.5, 0.0, 1.5], "pressure_GPa": [1.42, 0.0, -1.33], "defect": {"change_in_formation_energy_meV": [51, 0, -54], "mean_distance_from_S_to_its_4_nearest_Al_Å": [2.354, 2.359, 2.365]}}, "biaxial_strain_on_(0 0 1)_unless_another_is_named": {"strain_%": [-2.0, -1.0, 0.0, 1.0, 2.0], "stress_GPa": [-4.75, -2.26, 0.0, 2.05, 3.88], "volume_change_per_unit_strain": 1.56, "defect": {"plane": ["(0 0 1)", "(0 0 1)", null, "(0 1 0)", "(0 1 0)"], "change_in_formation_energy_meV": [8, 13, 0, -122, -249], "mean_distance_from_S_to_its_4_nearest_Al_Å": [2.351, 2.355, 2.359, 2.37, 2.381]}}, "uniaxial_stress_along_[1 0 0]_unless_another_is_named": {"strain_%": [-1.0, 0.0, 1.0], "stress_GPa": [-1.79, 0.0, 1.74], "volume_change_per_unit_strain": 0.64, "defect": {"direction": ["[0 1 0]", null, "[1 0 0]"], "change_in_formation_energy_meV": [-35, 0, -53], "mean_distance_from_S_to_its_4_nearest_Al_Å": [2.36, 2.359, 2.364]}}}, "run_times": ["PBEsol relaxation, in the DFT code (108 atoms): 62 s on 32 vCPUs (AMD EPYC 9755).", "PBEsol relaxation and search for lower states of the perfect supercell, in the DFT code (108 atoms): 32 s on 32 vCPUs (AMD EPYC).", "PBEsol relaxation and search for lower states, in the DFT code (108 atoms): 318 s on 32 vCPUs (AMD EPYC 9755).", "PBEsol relaxations and searches for lower states under strain of the perfect supercell, in the DFT code, 5 runs (108 atoms): 64 to 226 s each on 32 vCPUs (AMD EPYC).", "PBEsol relaxations and searches for lower states under strain, in the DFT code, 3 runs (108 atoms): 327 to 633 s each on 32 vCPUs (AMD EPYC, AMD EPYC 9755).", "r²SCAN relaxation and search for lower states of the perfect supercell, in the DFT code (108 atoms): 53 s on 32 vCPUs (AMD EPYC).", "r²SCAN relaxation and search for lower states, in the DFT code (108 atoms): 284 s on 32 vCPUs (Intel Xeon).", "RPBE relaxation and search for lower states of the perfect supercell, in the DFT code (108 atoms): 46 s on 32 vCPUs (AMD EPYC).", "RPBE relaxation and search for lower states, in the DFT code (108 atoms): 211 s on 32 vCPUs (Intel Xeon)."]}